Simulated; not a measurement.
{"formula": "Pb4ZrTi3O12", "space_group": "I4mm", "property": "point defect", "of": {"defect": "Ti vacancy", "site": ["Ti", "2a", 0, 0, 0.7703]}, "method": {"name": "HSE06 supercell at one k-point, with the atoms held where r²SCAN left them after a search in PBEsol, and corrected for its size", "program": "VASP 6.6.1, with our DFT code for the band gap and the permittivities, and pydefect 0.10.1 for the correction", "known_error": "This sort of defect wasn't checked systematically, but donors' levels deeper than 0.1 eV were 0.3 eV from measured ones on average, and anion vacancies' 0.5 eV."}, "notes": ["At a charge of −2 or above, the vacancy's holes can bond the anions around it in many ways. So further starting structures brought those anions together, or moved one towards the empty site. The most promising new structures, if any, were also relaxed in r²SCAN, and count where it finds them clearly lower. A still lower one isn't ruled out.", "Each charge's spin was chosen at a k-point that splits degenerate levels, and in PBEsol unless another came close there, so a higher one may be the true one. Only the nearest neighbours are listed, so longer bonds may be left out.", "In such a compound of Pb and Ti, HSE06's gap may be too wide as well as too narrow, and the levels' depths err with it.", "The remaining notes are on the crystal's structure and ground state.", "The gap in r²SCAN is typically 20 to 30% too narrow, by our tests."], "caution": "Some of these results are doubtful; see the notes after them.", "structure": {"cell": {"a": 7.869, "c": 8.669}, "sites": [["Pb", "8c", 0.241, 0.241, 0], ["Zr", "2a", 0, 0, 0.2853], ["Ti", "2a", 0, 0, 0.7703], ["Ti", "4b", 0, 0.5, 0.2744], ["O", "2a", 0, 0, 0.0594], ["O", "2a", 0, 0, 0.5675], ["O", "4b", 0, 0.5, 0.0734], ["O", "8d", 0.2482, 0, 0.8185], ["O", "8d", 0.2601, 0, 0.3261]], "relaxed_in": "r²SCAN", "starting_structure": "an ordered model of a disordered alloy, made by putting other elements into a structure from the Materials Project or the Crystallography Open Database and relaxing it with the learned potential PET-OMat"}, "values": {"host_band_gap_eV": 3.33, "stable_charges": null, "transition_levels": [{"charges": "+1/0", "above_valence_band_eV": null, "below_conduction_band_eV": null}, {"charges": "0/-4", "above_valence_band_eV": 0.71, "below_conduction_band_eV": 2.62}]}, "ground_state": {"method": "r²SCAN", "program": "our DFT code", "energy_above_hull_meV_per_atom": 17, "magnetic_order": "none"}, "notes_on_the_results": {"notes": ["Charges from +4 to −4 were calculated, in a supercell of 80 atoms whose images lie 11.1 Å apart. There, at one mean-value k-point, away from Γ, VASP relaxed 48 defect structures with PBEsol, and then, with r²SCAN, the best at each charge that the defect held. A relaxation stops, often at its first step in the second functional, once it is predicted to gain under 4 meV more in the first or 8 meV in the second, and that gain is counted. One that runs out of steps may have up to 50 meV left. The size correction (after Kumagai and Oba) uses a static permittivity of 20 to 99 by axis. Of two sites it is on the one that is lowest at a charge of −4, by 0.42 eV in PBEsol. Its other charges were started only there, and on another site its levels may differ.", "VASP then ran HSE06 on six of the defect's structures and on the perfect cell, with the atoms held. Those are the states that were stable in r²SCAN or might become so. The valence-band top is the perfect cell's highest level, moved by r²SCAN's step from its k-point to the true top, and the gap of 3.3 eV is HSE06's by our DFT code. These values leave out spin–orbit coupling, which narrows the ground state's gap by 0.02 eV.", "A hybrid can put a charge's structures and spins in another order than r²SCAN does, and tends to favour bonds between anions. So any other one that r²SCAN had relaxed was to be repeated too, if by r²SCAN's differences of energy it would come within 0.2 eV of being stable in HSE06, within 0.5 eV at a charge that HSE06 hadn't yet run, or within 0.8 eV where it has more such bonds than r²SCAN's choice. That added two runs, at a charge of +2 and 0, but none of them changes the stable states. Five further states at a charge of +4, +3 and +2 were left out, since r²SCAN holds their carriers only loosely. One of them is probably stable all the same.", "As the Fermi level rises through the gap, the defect's charge seems to go from +1 to 0, then −4. (+1/0) isn't settled, and came out 0.14 eV above the valence-band top and 3.19 eV below the conduction-band bottom. (0/−4) lies 0.71 eV above the valence-band top and 2.62 eV below the conduction-band bottom. It takes more than one electron at once (negative U), and there the charge −1 lies 0.29 eV higher, −2 lies 0.71 eV higher and −3 lies 0.67 eV higher by a hydrogen-like estimate.", "At a charge of −4, one Pb atom nearby moves 1.1 Å towards the site, and then has 3 O at 2.21 to 2.48 Å, while one other Pb atom moves 1.1 Å towards the site. At a charge of 0, with two unpaired electrons and 92% of the atoms' spin on two O, one O atom nearby moves 1.7 Å, and then has 1 O at 1.23 Å. At a charge of +1, with one unpaired electron and 84% of the atoms' spin on three O, one O atom nearby moves 1.9 Å, into the empty site, and then has 2 O at 1.37 Å.", "At a charge of −1, HSE06 leaves a force of 1.6 eV/Å, net of any in the perfect cell, on an atom of a localised state that misses being stable by 0.29 eV, so that state might gain up to some tenths of an eV by relaxing.", "These further numbers aren't settled. In r²SCAN, states at a charge of +4, +3 and +2 lie up to 0.88 eV below the two that cross at (+1/0). That study leaves them out, since it can't put a further, loosely held hole on the same footing as the trapped first one, and the hybrid hasn't tested those charges. That leaves the list of stable charges and the level (+1/0) unsettled.", "Separate calculations, on this crystal or similar ones, suggest that, at a charge of −1, −2, −3 or −4, the vacancy may have a lower structure than this search found, in which an atom of another element has left its own site for the empty one. So a level may be off by some tenths of an eV. The values and notes are for the structures that were found, which may persist behind a barrier that wasn't calculated."]}, "run_times": {"this_property": ["Our DFT code, r²SCAN single point (20 atoms, 32 k-points): 10 s on 4 vCPUs (AMD EPYC).", "Our DFT code, HSE06 single point (20 atoms, 32 k-points): 41 s on 16 vCPUs (AMD EPYC).", "Our DFT code, r²SCAN single point with band energies (20 atoms, 4×4×4 k-mesh, bands at 4 k-points): 15 s on 4 vCPUs (AMD EPYC).", "Our DFT code, r²SCAN DFPT Γ-point phonons, permittivity and Born charges with their ground state (20 atoms, 75 k-points, further k-points of its own for the field's response): 69 s on 16 vCPUs (AMD EPYC).", "Our DFT code, r²SCAN DFPT Γ-point phonons with their ground state (20 atoms, 6×6×6 k-mesh): 2.3 min on 16 vCPUs (AMD EPYC).", "pydefect, finite-size charge corrections, 62 runs: 2 to 4 s each on 4 vCPUs, summing to 2.8 min.", "Its runs, timed or not, include those on the perfect crystal, and the semilocal search for the defect's structures."]}}